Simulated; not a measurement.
{"formula": "Sr2Au3", "space_group": "R-3m", "property": "electric field gradients and quadrupole couplings", "method": {"name": "r²SCAN", "program": "dft", "known_error": "These runs use's own PAW data, which differ from the ground state's."}, "notes": ["The gradients are for atoms at rest. Vzz is the tensor's principal value of largest size. A coupling is the size of eQVzz/h, for the isotope's tabulated quadrupole moment Q (Stone, IAEA, INDC(NDS)-0833, 2021). A site's number counts its element's sites in the structure's order.", "Spin–orbit coupling is left out, which can move the gradients at and beside Au. In our tests it moved some heavy elements' by next to nothing, and Bi's in Bi₂Se₃ by over half."], "caution": "Some of these results are doubtful; see the notes after them.", "structure": {"cell": {"a": 4.725, "c": 21.955}, "sites": [["Sr", "6c", 0, 0, 0.4124], ["Au", "3a", 0, 0, 0], ["Au", "6c", 0, 0, 0.162]], "relaxed_in": "r²SCAN", "starting_structure": "a calculated one from the Alexandria database"}, "values": {"sites": {"Sr": {"Vzz_1e21_V_per_m2": 0.38, "asymmetry": 0.0, "isotope": "87Sr", "quadrupole_coupling_size_MHz": 2.77, "highest_NQR_line_MHz": 0.461}, "Au1": {"Vzz_1e21_V_per_m2": -2.74, "asymmetry": 0.0, "Vzz_axis": "along c (towards a neighbouring Au)", "isotope": "197Au", "quadrupole_coupling_size_MHz": 36.3, "highest_NQR_line_MHz": 18.1}, "Au2": {"Vzz_1e21_V_per_m2": 25.0, "asymmetry": 0.0, "Vzz_axis": "along c", "isotope": "197Au", "quadrupole_coupling_size_MHz": 331, "highest_NQR_line_MHz": 165}}}, "ground_state": {"method": "r²SCAN", "program": "dft", "energy_above_hull_meV_per_atom": 51, "magnetic_order": "none"}, "notes_on_the_results": {"notes": ["By Löwdin's projections in the DFT code, Au1's d orbitals hold 9.75 electrons, and dxy + dx²−y² − (dxz + dyz)/2 − dz² is −0.01, with z along the axis of Vzz; Au2's d orbitals hold 9.73 electrons, and dxy + dx²−y² − (dxz + dyz)/2 − dz² is −0.02, with z along the axis of Vzz. These counts move charge from anions to cations, so they compare only between sites with like neighbours, and to about 0.03 electron. A positive imbalance makes Vzz more positive, but uneven p orbitals, which aren't counted, often outweigh it.", "The gradient at Au1 and Au2 is less sure than the known error says. Those of linear gold(I) were 11 to 38% too small, and those of square-planar gold(III) up to 1.9 mm/s off, most of all where the measured one is near zero.", "At Sr, a coarser mesh of k-points may change the gradient by up to a quarter, or by 0.04 × 10²¹ V/m² where it is small.", "The remaining notes are on the crystal's structure and ground state.", "Another structure of this formula, one from Alexandria in space group Cmcm, lies 41 meV per atom below the crystal."]}, "run_times": {"this_property": ["r²SCAN single point with electric field gradients (5 atoms, 2,916 k-points): 74 s on 4 vCPUs (Intel Xeon).", "r²SCAN single point with electric field gradients on a coarser k-mesh as a check (5 atoms, 1,372 k-points): 39 s on 4 vCPUs (Intel Xeon).", "r²SCAN single point (5 atoms, 784 k-points): 21 s on 4 vCPUs (Intel Xeon).", "Together these used 8.9 vCPU-minutes."]}}